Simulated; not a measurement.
{"formula": "Sc4Pd2PtAg", "space_group": "R-3m", "property": "relaxed structure and formation energy", "method": {"name": "r²SCAN", "program": "dft", "known_error": "On alloys and other crystals with few anions or none in our tests, it missed measured formation enthalpies by 0.05 eV per atom and volumes by 1.5% on average. Its competing phases and elements may have used any of our builds. Put on one zero, their energies agreed within 0.13 meV per atom in nine of ten, but about one magnetic run in fifty ended in another state."}, "notes": ["A learned potential took the relaxation's first steps, and DFT finished it. No distortion of lower symmetry was looked for, except any that an order of spins or orbitals brings, so the crystal may be unstable against one.", "The values with spin–orbit coupling rest on a further run, with no atom moved. All the others leave it out.", "The hull is built from a list of measured and predicted phases of these elements, in the same method. Most of those were relaxed by a learned potential and then loosely by DFT, which in a few left the potential's cell as it was.", "In our tests the cohesive energies of 22 transition metals missed by 0.4 eV per atom on average, and a compound carries its elements' errors in proportion.", "The states at the Fermi level are averaged over about 0.1 eV.", "A label such as Sc1 counts that element's sites, in the structure's order.", "The formation energy is relative to hcp Sc (ferromagnetic in r²SCAN, unlike the real metal; the moments lower that metal by about 40 meV per Sc atom), fcc Pd (ferromagnetic in r²SCAN, unlike the real metal; the moments lower that metal by about 10 meV per Pd atom), fcc Pt and fcc Ag.", "Our list of phases has no other structure of this formula, so none was compared."], "structure": {"cell": {"a": 4.691, "c": 23.039}, "sites": [["Sc", "6c", 0, 0, 0.1216], ["Sc", "6c", 0, 0, 0.372], ["Pd", "6c", 0, 0, 0.2486], ["Pt", "3a", 0, 0, 0], ["Ag", "3b", 0, 0, 0.5]], "relaxed_in": "r²SCAN", "before_relaxation": {"source": "a calculated one from the Alexandria database", "space_group": "R-3m", "cell": {"a": 4.717, "c": 23.139}, "sites": [["Sc", "6c", 0, 0, 0.1215], ["Sc", "6c", 0, 0, 0.3718], ["Pd", "6c", 0, 0, 0.2483], ["Pt", "3a", 0, 0, 0], ["Ag", "3b", 0, 0, 0.5]]}}, "values": {"formation_energy_eV_per_atom": -0.862, "energy_above_hull_meV_per_atom": 14, "cohesive_energy_eV_per_atom": 4.97, "band_gap_eV": 0.0, "states_at_fermi_level_per_eV_per_atom": 0.57, "unenhanced_sommerfeld_coefficient_mJ_per_K2_per_mol_of_atoms": 1.35, "density_g_per_cm3": 7.89, "volume_Å3_per_atom": 18.29, "magnetic_order": "none", "formation_energy_with_spin_orbit_eV_per_atom": -0.856, "band_gap_with_spin_orbit_eV": 0.0, "states_at_fermi_level_with_spin_orbit_per_eV_per_atom": 0.56, "dimensions_of_bonding": 3, "is_polar": false, "nearest_neighbours_Å": {"Sc–Pt": 2.8, "Sc–Pd": 2.84, "Sc–Ag": 2.9}, "neighbours": {"Sc1": "1 Pt at 2.80 Å, 4 Pd (3 at 2.84 and 1 at 2.93 Å), 3 Ag at 2.90 Å and 6 Sc (3 at 3.31 and 3 at 3.41 Å)", "Sc2": "4 Pd (1 at 2.84 and 3 at 2.91 Å), 3 Pt at 2.85 Å, 1 Ag at 2.95 Å and 6 Sc (3 at 3.24 and 3 at 3.31 Å)", "Pd": "8 Sc (4 at 2.84, 3 at 2.91 and 1 at 2.93 Å), 3 Ag at 3.30 Å and 3 Pt at 3.34 Å", "Pt": "8 Sc (2 at 2.80 and 6 at 2.85 Å) and 6 Pd at 3.34 Å", "Ag": "8 Sc (6 at 2.90 and 2 at 2.95 Å) and 6 Pd at 3.30 Å"}, "lowest_mixture_of_other_formulas": [{"formula": "Sc6Pd5Pt", "space_group": "Immm", "share_of_atoms": 0.375, "formation_energy_eV_per_atom": -0.984, "structure_is_from": "Alexandria"}, {"formula": "Sc4Pd3Pt", "space_group": "R-3m", "share_of_atoms": 0.25, "formation_energy_eV_per_atom": -1.022, "structure_is_from": "Alexandria"}, {"formula": "ScAg2", "space_group": "I4/mmm", "share_of_atoms": 0.188, "formation_energy_eV_per_atom": -0.292, "structure_is_from": "the Materials Project"}, {"formula": "Sc2Pt", "space_group": "Pnma", "share_of_atoms": 0.188, "formation_energy_eV_per_atom": -1.047, "structure_is_from": "the Materials Project"}], "energy_above_that_mixture_meV_per_atom": 14}, "notes_on_the_results": {"notes": ["No lower state came from starting with parallel spins."]}, "run_times": {"relaxation_and_ground_state": ["The learned potential PET-MAD, first guess at the structure, which DFT may not use (8 atoms): 12 s on 4 vCPUs (AMD EPYC).", "r²SCAN single point, 5 runs (8 atoms): from 9 s (256 k-points, light settings) to 17 s (784 k-points) on 4 vCPUs (AMD EPYC), summing to 62 s.", "r²SCAN relaxation (8 atoms, 256 k-points, 5 steps): 22 s on 4 vCPUs (AMD EPYC).", "r²SCAN single point with band energies (8 atoms, 338 k-points, bands at 154 k-points): 32 s on 4 vCPUs (AMD EPYC).", "r²SCAN single point with density of states (8 atoms, 108 k-points, 864-point k-mesh for the density of states): 18 s on 4 vCPUs (AMD EPYC).", "r²SCAN+SOC single point with density of states (8 atoms, 108 k-points, 864-point k-mesh for the density of states): 16 s on 16 vCPUs (AMD EPYC).", "Together these used 14 vCPU-minutes."]}}